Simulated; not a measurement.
{"formula": "WF5", "space_group": "C2/c", "property": "lattice thermal conductivity", "of": {"temperature_K": 300}, "method": {"name": "the phonons' Boltzmann equation by relaxation times, with three-phonon and isotope scattering but none by spins, and wave-like tunnelling between branches, on forces from r²SCAN+U+rVV10", "program": "The DFT code and phono3py 4.13, with our own scripts for the force constants", "known_error": "In our tests near 300 K, some in PBEsol, crystals that were too anharmonic for this method or had imaginary modes came out at 0.3 to 4 times the measured value."}, "notes": ["The forces are those of the ferromagnetic state that was calculated, at 0 K. Heat that the spins carry is left out, and so is their scattering of phonons. That scattering would lower the lattice's part, above all where the spins are disordered. In our test at 300 K, MnF₂, MnO and MnTe, and NiO and Fe₂O₃ with a U, came out at 0.7 to 1.4 times their measured conductivities, but Cr₂O₃ at 3.4 times.", "An element's sites are numbered in the order in which the structure lists them.", "Wavevectors q are in the reciprocal axes of the conventional cell.", "The values leave out spin–orbit coupling.", "The remaining notes are on the crystal's structure and ground state.", "The magnetic orders were compared without spin–orbit coupling, which is strong on W, and can change which is lowest.", "r²SCAN+U+rVV10 can choose the wrong magnetic order, or give one to a crystal that really has none.", "A U can give moments to a compound with one d electron that really has none, as it does the metal SrVO₃, and VO₂, whose ions really pair."], "caution": "Some of these results are doubtful; see the notes after them.", "structure": {"cell": {"a": 5.239, "b": 9.047, "c": 7.238, "beta": 107.24}, "sites": [["W", "4c", 0.25, 0.25, 0], ["F", "4e", 0, 0.6734, 0.25], ["F", "8f", 0.0372, 0.1548, 0.4503], ["F", "8f", 0.178, 0.4076, 0.1415]], "relaxed_in": "r²SCAN+U+rVV10 (U = 3 eV on W)", "starting_structure": "a calculated one from the Materials Project"}, "values": {"conductivity_W_per_m_K": null}, "ground_state": {"method": "r²SCAN+U+rVV10", "program": "dft", "energy_above_hull_meV_per_atom": 66, "magnetic_order": "ferromagnetic", "kind_of_order_is_decided_in_this_method": false}, "notes_on_the_results": {"notes": ["The conductivity isn't settled, since the fitted force constants give imaginary phonons, among them a long sound wave of 3i cm⁻¹ at q = (0, 1/5, 0) (in the Brillouin zone of C2/c), with 66% of its kinetic energy on W and 34% on F (14% on F2 and 13% on F3), which may be the fit's error or a real instability.", "With the imaginary modes simply left out, phono3py gives 1.2 W/(m K) at 300 K, as a mean over directions, with principal values from 0.59 to 2.4. That is by relaxation times and tunnelling, and without four-phonon scattering. It may be far off, and counts as no value. In our test in DFT, five real crystals with modes of up to 110i cm⁻¹ came out at 0.3 to 1.9 times their measured conductivities.", "A separate calculation of its harmonic spectrum, by frozen waves, found no imaginary mode at its own wavevectors.", "The remaining notes are on the crystal's structure and ground state.", "The crystal's relaxation began in space group P2_1/c with 24 atoms in the primitive cell, and ended within 0.03 Å of the higher symmetry of space group C2/c.", "Another structure of this formula, one built by analogy with a form of MoF₅, in space group C2/m, lies 62 meV per atom below the crystal.", "The magnetic order is undecided, since the lowest states are too close to rank with confidence.", "The gap in r²SCAN+U+rVV10 may be too narrow, but a U on Mo or W can also open a gap in a crystal that is really a metal."]}, "run_times": {"this_property": ["Drawing of randomly displaced supercells: 2 s on 4 vCPUs (AMD EPYC).", "r²SCAN+U+rVV10 single point, 62 runs (spin-polarised): from 30 s (72 atoms, 8 k-points) to 16 min (120 atoms, 12 k-points) on 16 vCPUs, summing to 3.6 h.", "PBEsol+U single point, 5 runs (spin-polarised): from 7 s (24 atoms, 12 k-points, light settings) to 56 s (24 atoms, 36 k-points) on 4 vCPUs, summing to 1.8 min.", "PBEsol+U search for the lowest filling of the orbitals, 2 runs (24 atoms, spin-polarised, light settings): 6 s (6 k-points) and 7.8 min (12 k-points) on 4 vCPUs.", "PBEsol+U relaxation, 3 runs (24 atoms, spin-polarised): from 12 s (24 k-points, 2 steps) to 38 s (36 k-points, 17 steps) on 16 vCPUs (Intel Xeon), summing to 67 s.", "PBEsol+U single point with band energies, 3 runs (12 atoms, 192 k-points, spin-polarised): from 10 s (bands at 46 k-points) to 18 s (bands at 10 k-points) on 16 vCPUs, summing to 42 s.", "PBEsol+U DFPT permittivity and Born charges with their ground state (12 atoms, 100 k-points, further k-points of its own for the field's response, spin-polarised): 56 s on 16 vCPUs (Intel Xeon).", "phono3py, harmonic phonons, after a fit of force constants to given forces (12 atoms, 770 q-points): 61 s on 16 vCPUs (Intel Xeon).", "phono3py, phonon Boltzmann transport by relaxation times with three-phonon scattering, after a fit of force constants to given forces (12 atoms, 770 q-points): 3.3 min on 16 vCPUs (AMD EPYC).", "Together these used 59 vCPU-hours."]}}